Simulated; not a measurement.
{"formula": "Sr5Zn6", "space_group": "Cmmm", "property": "orbital make-up of the electronic states", "method": {"name": "r²SCAN, with Löwdin's projections of the states", "program": "our DFT code", "known_error": "In our tests on 61 crystals, our DFT code and VASP agreed within 0.05 eV on a centre and 1 point on a share nine times in ten, but another choice of orbitals often changes a share by 10 to 60% of itself, and typically moves a centre by 0.1 eV, or by 0.3 for an early metal's d and 0.7 for a metal's p."}, "notes": ["Our DFT code projects the states on free atoms' orbitals, made orthogonal by Löwdin's method, and our own script averages over energy, so counts and shares are approximate.", "A shell's centre is the mean energy of the middle 80% of its filled states, over all its element's atoms, and its marks are the means around their 10% and 90% points. Its count includes its share of the bonds, so a formally empty shell has one too.", "In our tests against measurement (in arXiv:1505.05245 and arXiv:2007.11150), r²SCAN put the d states of Zn and Cd 1.6 to 3.2 eV too high.", "Energies are from the Fermi level, and states are counted down to −17 eV. A shell may have gaps between its marks, so its centre is a mean and needn't be a level. Weight in a distant band can pull a mark far out, and the centre too.", "Densities of states are of both spins, and are converged to about 5%, except beside narrow peaks and in dips. Those at the Fermi level are averaged over about 0.1 eV, so beside a steep edge they take in its tail.", "The empty d shell of Sr is projected on for the shares, and not for the counts.", "The d shell of Sr is wide enough to take in part of the neighbours' states, so its weight at the Fermi level can be too high."], "caution": "Some of these results are doubtful; see the notes after them.", "structure": {"cell": {"a": 4.59, "b": 31.399, "c": 4.534}, "sites": [["Sr", "2a", 0, 0, 0], ["Sr", "4i", 0, 0.3864, 0], ["Sr", "4j", 0, 0.1954, 0.5], ["Zn", "4i", 0, 0.27, 0], ["Zn", "4j", 0, 0.081, 0.5], ["Zn", "4j", 0, 0.46, 0.5]], "relaxed_in": "r²SCAN", "starting_structure": "a calculated one from the Alexandria database"}, "values": {"filled_shells": {"Zn 3d": {"electrons_per_atom": 10.0, "centre_eV": -7.35, "lower_mark_eV": -7.7, "upper_mark_eV": -7.1}}, "states_at_the_fermi_level_per_eV_per_atom": 0.84, "mean_states_per_eV_per_atom_in_ranges_from_the_fermi_level": {"−1.5 to 0 eV": 0.53, "−0.3 to 0 eV": 0.72, "0 to 0.3 eV": 0.87, "0 to 1.5 eV": 0.82}, "shares_at_the_fermi_level_percent": {"Sr 4d": 56, "the rest": 43}, "states_at_the_fermi_level_per_eV_per_atom_of_its_element": {"Sr 4d": 1.04, "Zn 3d": 0.006}}, "ground_state": {"method": "r²SCAN", "program": "our DFT code", "energy_above_hull_meV_per_atom": 6, "magnetic_order": "none"}, "notes_on_the_results": {"notes": ["Within 1.5 eV of the Fermi level the density of states, per eV and atom and averaged over about 0.1 eV, is highest (0.96) at +1.10 eV. Within 1.5 eV of the Fermi level it is lowest (0.40) at −1.35 eV.", "The rest of the states lies in shells that aren't named, such as most elements' outer s, or in no orbital, as between the atoms. At the Fermi level it is so large that the named shells are a poor description. Most metals' empty p shells aren't projected on, so their neighbours' counts and shares take in part of that weight."]}, "run_times": {"this_property": ["Our DFT code, r²SCAN single point with density of states, 2 runs (11 atoms, 8×8×8 k-mesh, 15×15×15 k-mesh for the density of states): 91 to 99 s each on 16 vCPUs (AMD EPYC).", "Of these, the runs added for the analysis of the shells (methods run: r²SCAN) used 24 vCPU-minutes.", "Of these, the runs added for the analysis of the Fermi level (methods run: r²SCAN) used 26 vCPU-minutes.", "A calculation may also rest on runs that weren't added for it."]}}